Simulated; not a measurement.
{"material": "ScAs on Si(111)", "family": "metallic compounds on silicon and germanium", "design": {"semiconductor": "Si", "face": "(111)", "contact": "ScAs"}, "name": "ScAs on Si(111)", "semiconductor": "Si", "semiconductor_face": "(111)", "contact": "ScAs", "contact_structure": "rock salt", "contact_space_group": "Fm-3m", "spin": "none, so any magnetic order is left out", "terminating_element": null, "segregated_element": null, "method": "Periodic cells of alternating semiconductor and contact, each with two interfaces and its own orientation of the contact, which takes the strain. The learned potential PET-MAD chose each cell's endings and arrangement. Our DFT code then relaxed all but the semiconductor's middle in r²SCAN (PAW, 480 eV). A barrier joins r²SCAN's Fermi level to the bulk's HSE06 band edges through the electrostatic potential in that middle, with spin–orbit coupling in the valence edge. It and the interface energy are means of the cell's two interfaces. The interface energy is against the bulk semiconductor and the strained contact, whose strain energy is the learned potential's, at the chemical potentials given, which are in the middle of any range that is left free, and against the pure element for any added atoms. That with no reservoir has each cell at the potentials that favour it least, of those that the two crystals allow. A relaxation has settled once its forces are under 0.12 eV/Å and the next step promises under 0.03 eV, or once they are under 0.35 eV/Å and two steps have gained under 0.03 eV.", "check_against_measurements": {"summary": "This method failed its comparison with measurements on such contacts. Against published barriers of 12 compound contacts on Si and Ge, half of them sputtered nitrides and most with one reading, it was 0.30 eV off (root mean square). The difference between two contacts was 0.36 eV off, which is worse than the 0.26 eV of predicting none, and had the right sign in only 7 of 18 pairs that differ by 0.2 eV or more. Three of the nitrides, including the worst miss, had an amorphous layer at the interface, which the calculation lacks, but it fails without them too. SiGe and interface energies are unchecked. So these values are this method's, and aren't known to be a real contact's.", "properties": {}}, "notes": ["arsenic's chemical potential is against its layers as r²SCAN relaxed them, which lie much further apart than in grey arsenic", "every interface is clean and at 0 K; the search lets the outer 3 to 4 Å of each crystal mix, which for a reactive metal can take up most or all of the contact, as that may be only 11 Å thick", "the search is short and can miss the lowest arrangement, and the barriers have no image lowering or band bending", "the k-mesh is shifted to leave out the zone's centre, so states at a band's very edge aren't sampled; a negative barrier means that the Fermi level lies in the band, and its size is rough", "VASP supplied the band edges' small steps from the k-mesh to the true extrema, and the spin–orbit shift"], "caution": "Some of these results are doubtful; see the notes after them.", "electron_barrier_eV": 0.08, "hole_barrier_eV": 1.04, "hse06_band_gap_eV": 1.12, "interface_energy_J_per_m2": 0.47, "interface_energy_with_no_reservoir_J_per_m2": 1.48, "values_are": "means over the cells", "cells_without_a_result": 0, "barrier_standard_error_eV": 0.1, "barrier_standard_error_is": "from the 0.14 eV by which such a contact's cells usually scatter", "chemical_potentials_against_the_elements_eV": {"Si": 0.0, "Sc": -1.61, "As": -1.61}, "cells": [{"contact_face": "(111)", "contact_strains_percent": [-0.6, -0.6], "area_angstrom2": 38.4, "formula": "As12Sc15Si48", "electron_barrier_eV": 0.05, "hole_barrier_eV": 1.06, "interface_energy_J_per_m2": 0.31, "k_mesh": [6, 6, 1], "largest_force_eV_per_angstrom": 0.028, "relaxation_settled": true, "thickest_mixed_layer_angstrom": 0.0, "contact_atoms": 27, "contact_atoms_over_3.6_angstrom_from_the_semiconductors": 21, "structure_from_the_learned_potential": {"lattice_angstrom": [[0.0, 6.662, 0.0], [-5.77, -3.331, 0.0], [1.903, 1.11, 39.352]], "species": ["Sc", "Sc", "Sc", "As", "As", "As", "Sc", "Sc", "Sc", "Si", "Si", "Si", "Si", "Si", "Si", "Si", "Si", "Si", "Si", "Si", "Si", "Si", "Si", "Si", "Si", "Si", "Si", "Si", "Si", "Si", "Si", "Si", "Si", "Si", "Si", "Si", "Si", "Si", "Si", "Si", "Si", "Si", "Si", "Si", "Si", "Si", "Si", "Si", "Si", "Si", "Si", "Si", "Si", "Si", "Si", "Si", "Si", "Sc", "Sc", "Sc", "As", "As", "As", "Sc", "Sc", "Sc", "As", "As", "As", "Sc", "Sc", "Sc", "As", "As", "As"], "cartesian_positions_angstrom": [[-1.912, 5.552, -16.517], [-5.759, -1.11, -16.517], [-3.836, 2.221, -16.517], [-5.76, 1.112, -14.891], [-1.913, 1.112, -14.891], [-3.836, 4.443, -14.891], [-3.837, 0.002, -13.388], [-5.76, 3.332, -13.388], [-1.914, 3.332, -13.388], [-5.759, -1.11, -11.503], [-1.913, 5.553, -11.503], [-3.836, 2.222, -11.503], [-3.836, 0.002, -10.587], [-1.912, 3.332, -10.587], [-5.759, 3.332, -10.587], [-3.838, -0.0, -8.242], [-5.762, 3.33, -8.242], [-1.915, 3.33, -8.242], [-3.839, 4.44, -7.466], [-1.915, 1.108, -7.466], [-5.762, 1.108, -7.466], [-1.923, 1.11, -5.104], [-3.846, -2.221, -5.104], [0.0, 4.442, -5.104], [0.0, 2.221, -4.318], [-1.923, -1.11, -4.318], [-3.846, 2.221, -4.318], [0.0, 2.221, -1.963], [-1.923, -1.11, -1.963], [-3.846, 2.221, -1.963], [-3.846, 0.0, -1.178], [0.0, 6.662, -1.178], [-1.923, 3.331, -1.178], [-3.846, 0.0, 1.178], [0.0, 6.662, 1.178], [-1.923, 3.331, 1.178], [-1.923, 1.11, 1.963], [-3.846, -2.221, 1.963], [0.0, 4.442, 1.963], [-1.923, 1.11, 4.318], [-3.846, -2.221, 4.318], [0.0, 4.442, 4.318], [0.0, 2.221, 5.104], [-1.923, -1.11, 5.104], [-3.846, 2.221, 5.104], [-3.851, 2.218, 7.464], [-5.775, -1.113, 7.464], [-1.928, 5.549, 7.464], [-3.852, -0.003, 8.237], [-1.929, 3.329, 8.237], [-5.775, 3.328, 8.237], [-3.862, -0.0, 10.582], [-0.015, -0.0, 10.582], [-1.939, 3.331, 10.582], [-0.016, 4.439, 11.491], [-3.863, -2.223, 11.491], [-1.94, 1.108, 11.491], [-3.86, -0.006, 13.381], [-1.936, 3.325, 13.381], [-0.013, 6.656, 13.381], [-1.935, 5.548, 14.884], [-3.859, 2.217, 14.884], [-0.012, 2.217, 14.884], [-3.857, 4.438, 16.509], [-0.011, 4.438, 16.509], [-1.934, 1.106, 16.509], [-1.934, 3.329, 18.082], [-3.857, -0.002, 18.082], [-0.01, -0.002, 18.082], [-0.01, 2.218, 19.672], [-1.933, -1.113, 19.672], [-3.856, 2.218, 19.672], [-3.856, -2.221, 21.264], [-0.01, 4.441, 21.264], [-1.933, 1.11, 21.264]]}, "structure_relaxed_in_r2scan": {"lattice_angstrom": [[0.0, 6.662, 0.0], [-5.77, -3.331, 0.0], [1.932, 1.092, 39.293]], "species": ["Sc", "Sc", "Sc", "As", "As", "As", "Sc", "Sc", "Sc", "Si", "Si", "Si", "Si", "Si", "Si", "Si", "Si", "Si", "Si", "Si", "Si", "Si", "Si", "Si", "Si", "Si", "Si", "Si", "Si", "Si", "Si", "Si", "Si", "Si", "Si", "Si", "Si", "Si", "Si", "Si", "Si", "Si", "Si", "Si", "Si", "Si", "Si", "Si", "Si", "Si", "Si", "Si", "Si", "Si", "Si", "Si", "Si", "Sc", "Sc", "Sc", "As", "As", "As", "Sc", "Sc", "Sc", "As", "As", "As", "Sc", "Sc", "Sc", "As", "As", "As"], "cartesian_positions_angstrom": [[-1.919, 5.555, -16.518], [-5.765, -1.107, -16.518], [-3.842, 2.224, -16.518], [-5.762, 1.111, -14.892], [-1.916, 1.111, -14.892], [-3.839, 4.442, -14.892], [-3.835, -0.002, -13.434], [-5.758, 3.329, -13.434], [-1.912, 3.329, -13.434], [-5.757, -1.112, -11.494], [-1.91, 5.55, -11.494], [-3.833, 2.219, -11.494], [-3.827, -0.006, -10.577], [-1.903, 3.326, -10.577], [-5.75, 3.326, -10.577], [-3.846, 0.002, -8.236], [-5.769, 3.333, -8.236], [-1.922, 3.333, -8.236], [-3.841, 4.44, -7.461], [-1.918, 1.109, -7.461], [-5.764, 1.11, -7.461], [-1.923, 1.11, -5.104], [-3.846, -2.221, -5.104], [0.0, 4.442, -5.104], [0.0, 2.221, -4.318], [-1.923, -1.11, -4.318], [-3.846, 2.221, -4.318], [0.0, 2.221, -1.963], [-1.923, -1.11, -1.963], [-3.846, 2.221, -1.963], [-3.846, 0.0, -1.178], [0.0, 6.662, -1.178], [-1.923, 3.331, -1.178], [-3.846, 0.0, 1.178], [0.0, 6.662, 1.178], [-1.923, 3.331, 1.178], [-1.923, 1.11, 1.963], [-3.846, -2.221, 1.963], [0.0, 4.442, 1.963], [-1.923, 1.11, 4.318], [-3.846, -2.221, 4.318], [0.0, 4.442, 4.318], [0.0, 2.221, 5.104], [-1.923, -1.11, 5.104], [-3.846, 2.221, 5.104], [-3.854, 2.22, 7.461], [-5.777, -1.11, 7.461], [-1.93, 5.552, 7.461], [-3.848, -0.003, 8.236], [-1.926, 3.328, 8.237], [-5.772, 3.328, 8.236], [-3.871, 0.006, 10.578], [-0.024, 0.006, 10.578], [-1.947, 3.337, 10.578], [-0.018, 4.444, 11.496], [-3.864, -2.219, 11.496], [-1.941, 1.112, 11.496], [-3.864, 0.002, 13.436], [-1.94, 3.333, 13.436], [-0.017, 6.664, 13.436], [-1.937, 5.552, 14.897], [-3.86, 2.22, 14.897], [-0.014, 2.22, 14.897], [-3.858, 4.44, 16.524], [-0.012, 4.44, 16.524], [-1.935, 1.109, 16.524], [-1.93, 3.327, 18.069], [-3.853, -0.004, 18.069], [-0.007, -0.004, 18.069], [-0.001, 2.214, 19.651], [-1.924, -1.118, 19.651], [-3.848, 2.214, 19.651], [-3.841, -2.232, 21.233], [0.005, 4.431, 21.233], [-1.918, 1.1, 21.233]]}}, {"contact_face": "(111)", "contact_strains_percent": [-0.6, -0.6], "area_angstrom2": 38.4, "formula": "As12Sc15Si48", "electron_barrier_eV": 0.1, "hole_barrier_eV": 1.02, "interface_energy_J_per_m2": 0.63, "k_mesh": [6, 6, 1], "largest_force_eV_per_angstrom": 0.078, "relaxation_settled": true, "thickest_mixed_layer_angstrom": 0.0, "contact_atoms": 27, "contact_atoms_over_3.6_angstrom_from_the_semiconductors": 21, "structure_from_the_learned_potential": {"lattice_angstrom": [[0.0, 6.662, 0.0], [-5.77, -3.331, 0.0], [-0.034, -0.008, 39.051]], "species": ["Sc", "Sc", "Sc", "As", "As", "As", "Sc", "Sc", "Sc", "Si", "Si", "Si", "Si", "Si", "Si", "Si", "Si", "Si", "Si", "Si", "Si", "Si", "Si", "Si", "Si", "Si", "Si", "Si", "Si", "Si", "Si", "Si", "Si", "Si", "Si", "Si", "Si", "Si", "Si", "Si", "Si", "Si", "Si", "Si", "Si", "Si", "Si", "Si", "Si", "Si", "Si", "Si", "Si", "Si", "Si", "Si", "Si", "Sc", "Sc", "Sc", "As", "As", "As", "Sc", "Sc", "Sc", "As", "As", "As", "Sc", "Sc", "Sc", "As", "As", "As"], "cartesian_positions_angstrom": [[-5.755, -1.108, -16.369], [-1.909, 5.554, -16.369], [-3.832, 2.223, -16.369], [-3.834, 0.002, -14.735], [-5.757, 3.333, -14.735], [-1.911, 3.333, -14.735], [-3.834, 4.444, -13.238], [-1.91, 1.113, -13.238], [-5.757, 1.113, -13.238], [-1.912, 5.552, -11.41], [-3.836, 2.222, -11.41], [-5.758, -1.11, -11.411], [-5.758, 3.333, -10.586], [-1.912, 3.332, -10.586], [-3.835, 0.001, -10.586], [-3.841, -0.0, -8.229], [-1.917, 3.33, -8.229], [-5.763, 3.332, -8.228], [-5.764, 1.109, -7.465], [-1.918, 1.108, -7.464], [-3.839, 4.44, -7.464], [-1.923, 1.11, -5.104], [-3.846, -2.221, -5.104], [0.0, 4.442, -5.104], [0.0, 2.221, -4.318], [-1.923, -1.11, -4.318], [-3.846, 2.221, -4.318], [0.0, 2.221, -1.963], [-1.923, -1.11, -1.963], [-3.846, 2.221, -1.963], [-3.846, 0.0, -1.178], [0.0, 6.662, -1.178], [-1.923, 3.331, -1.178], [-3.846, 0.0, 1.178], [0.0, 6.662, 1.178], [-1.923, 3.331, 1.178], [-1.923, 1.11, 1.963], [-3.846, -2.221, 1.963], [0.0, 4.442, 1.963], [-1.923, 1.11, 4.318], [-3.846, -2.221, 4.318], [0.0, 4.442, 4.318], [0.0, 2.221, 5.104], [-1.923, -1.11, 5.104], [-3.846, 2.221, 5.104], [-3.852, 2.218, 7.464], [-1.928, 5.549, 7.464], [-5.775, -1.113, 7.464], [-3.852, -0.003, 8.225], [-1.93, 3.328, 8.226], [-5.775, 3.328, 8.226], [-1.937, 3.333, 10.584], [-3.86, 0.002, 10.584], [-0.014, 0.002, 10.584], [-0.015, 4.442, 11.407], [-3.861, -2.22, 11.407], [-1.938, 1.111, 11.407], [-3.865, 2.224, 13.237], [-1.941, -1.108, 13.237], [-0.018, 2.224, 13.237], [-0.018, 0.0, 14.738], [-3.864, 0.0, 14.738], [-1.941, 3.331, 14.738], [-0.017, 4.439, 16.369], [-3.863, -2.223, 16.369], [-1.94, 1.108, 16.369], [-3.864, 2.217, 17.936], [-1.941, -1.114, 17.936], [-0.018, 2.217, 17.936], [-1.941, 3.326, 19.525], [-0.018, -0.005, 19.525], [-3.864, -0.005, 19.525], [-0.019, 4.435, 21.119], [-3.866, -2.227, 21.119], [-1.942, 1.104, 21.119]]}, "structure_relaxed_in_r2scan": {"lattice_angstrom": [[0.0, 6.662, 0.0], [-5.77, -3.331, 0.0], [-0.067, 0.018, 39.056]], "species": ["Sc", "Sc", "Sc", "As", "As", "As", "Sc", "Sc", "Sc", "Si", "Si", "Si", "Si", "Si", "Si", "Si", "Si", "Si", "Si", "Si", "Si", "Si", "Si", "Si", "Si", "Si", "Si", "Si", "Si", "Si", "Si", "Si", "Si", "Si", "Si", "Si", "Si", "Si", "Si", "Si", "Si", "Si", "Si", "Si", "Si", "Si", "Si", "Si", "Si", "Si", "Si", "Si", "Si", "Si", "Si", "Si", "Si", "Sc", "Sc", "Sc", "As", "As", "As", "Sc", "Sc", "Sc", "As", "As", "As", "Sc", "Sc", "Sc", "As", "As", "As"], "cartesian_positions_angstrom": [[-5.743, -1.117, -16.4], [-1.896, 5.545, -16.4], [-3.82, 2.214, -16.4], [-3.821, -0.006, -14.769], [-5.744, 3.325, -14.769], [-1.898, 3.324, -14.769], [-3.818, 4.433, -13.298], [-1.895, 1.102, -13.298], [-5.741, 1.102, -13.298], [-1.922, 5.558, -11.407], [-3.846, 2.227, -11.407], [-5.769, -1.104, -11.407], [-5.764, 3.334, -10.583], [-1.917, 3.334, -10.583], [-3.84, 0.003, -10.583], [-3.852, 0.006, -8.229], [-1.928, 3.337, -8.229], [-5.775, 3.338, -8.229], [-5.77, 1.114, -7.458], [-1.924, 1.113, -7.458], [-3.846, 4.445, -7.458], [-1.923, 1.11, -5.104], [-3.846, -2.221, -5.104], [0.0, 4.442, -5.104], [0.0, 2.221, -4.318], [-1.923, -1.11, -4.318], [-3.846, 2.221, -4.318], [0.0, 2.221, -1.963], [-1.923, -1.11, -1.963], [-3.846, 2.221, -1.963], [-3.846, 0.0, -1.178], [0.0, 6.662, -1.178], [-1.923, 3.331, -1.178], [-3.846, 0.0, 1.178], [0.0, 6.662, 1.178], [-1.923, 3.331, 1.178], [-1.923, 1.11, 1.963], [-3.846, -2.221, 1.963], [0.0, 4.442, 1.963], [-1.923, 1.11, 4.318], [-3.846, -2.221, 4.318], [0.0, 4.442, 4.318], [0.0, 2.221, 5.104], [-1.923, -1.11, 5.104], [-3.846, 2.221, 5.104], [-3.846, 2.216, 7.458], [-1.922, 5.548, 7.458], [-5.769, -1.114, 7.458], [-3.841, -0.008, 8.23], [-1.918, 3.324, 8.23], [-5.764, 3.324, 8.23], [-1.93, 3.329, 10.583], [-3.853, -0.002, 10.583], [-0.007, -0.002, 10.583], [-0.002, 4.436, 11.407], [-3.848, -2.226, 11.407], [-1.925, 1.105, 11.407], [-3.873, 2.227, 13.297], [-1.95, -1.104, 13.297], [-0.027, 2.227, 13.297], [-0.023, 0.004, 14.768], [-3.869, 0.004, 14.768], [-1.946, 3.335, 14.768], [-0.022, 4.444, 16.399], [-3.869, -2.218, 16.399], [-1.946, 1.113, 16.399], [-3.872, 2.224, 17.944], [-1.949, -1.107, 17.944], [-0.026, 2.224, 17.944], [-1.952, 3.336, 19.527], [-0.029, 0.005, 19.527], [-3.876, 0.005, 19.527], [-0.034, 4.449, 21.11], [-3.881, -2.213, 21.11], [-1.958, 1.118, 21.11]]}}], "notes_on_the_results": {"notes": ["at electron barriers under 0.11 eV the Fermi level is inside r²SCAN's own conduction band, whose electrons may hold the barrier up", "the search could add or remove atoms at the chemical potentials given, as if from a reservoir, and the interface energy includes what that gained; had the two crystals been their only source, with pure elements left over, the same cells would give 1.48 J/m², or less if those elements reacted in turn"]}, "run_times": ["structure search with the learned potential PET-MAD, 3 runs (75 to 175 atoms): 331 to 833 s each on 16 vCPUs (AMD EPYC, Intel Xeon).", "r²SCAN relaxation in our DFT code, 2 runs (75 atoms): 29 to 35 s each on 16 vCPUs (AMD EPYC).", "r²SCAN single point in our DFT code (75 atoms): 145 s on 16 vCPUs (AMD EPYC).", "r²SCAN single point in our DFT code (75 atoms): 53 s on 16 vCPUs (AMD EPYC)."]}